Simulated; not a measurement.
{"series": "Permittivity and gap: rutile TiO₂ with 2 M for Ti and 1 O vacancy in 8 formula units, in the lowest arrangement found, as a (001) film at 0% biaxial strain", "what_changes": "M", "about": "These values are gathered from the members' own records, and the series may have further members that aren't given here. A pair of members is compared in the methods that have both. The methods disagree on it if two put it in opposite orders, each by more than any stated margin, and it's otherwise too close to tell if one is within that margin. Signs are counted likewise. A percentage is null where the mean size is within the margin. Agreement between methods doesn't show that they're right.", "quantities": [{"quantity": "1000 over the static permittivity normal to the film", "methods_and_checks": ["DFT in VASP at 0 K, in small ordered cells, from structures that the learned potential PET-MAD proposed. Each functional has its own relaxations. A ferroelectric cell's permittivity is that of one frozen domain. So a dopant or strain that makes it more polar can lower it here, and yet raise it at room temperature, by bringing the Curie point nearer. No such permittivity has a check against measurements. Of the checks against measurements that bear on such cells, r²SCAN+rVV10 passed 1 and missed 4, as the members' records say. It missed the check of changes with doping and alloying. A doped cell is one arrangement in one shape of cell, either of which can decide the sign of a change. Undoped rutile TiO₂ is much too soft here. Its permittivity in r²SCAN+rVV10 is about 270 along a and 440 along c, against a measured 90 and 167 at room temperature, and 115 and 251 at 4 K (Samara and Peercy). So it probably turns polar too readily with strain or dopants. In PBEsol even the stress-free crystal distorts, by its vibration at (½, ½, ¼), which the real one doesn't."], "agreement": {"margin": 0.4, "all methods": {"on_each_pair's_order": {"agree": 10, "disagree": 0}}}}, {"quantity": "1000 over the mean static permittivity", "methods_and_checks": ["DFT in VASP at 0 K, in small ordered cells, from structures that the learned potential PET-MAD proposed. Each functional has its own relaxations. A ferroelectric cell's permittivity is that of one frozen domain. So a dopant or strain that makes it more polar can lower it here, and yet raise it at room temperature, by bringing the Curie point nearer. No such permittivity has a check against measurements. Of the checks against measurements that bear on such cells, r²SCAN+rVV10 passed 1 and missed 4, as the members' records say. It missed the check of changes with doping and alloying. A doped cell is one arrangement in one shape of cell, either of which can decide the sign of a change. Undoped rutile TiO₂ is much too soft here. Its permittivity in r²SCAN+rVV10 is about 270 along a and 440 along c, against a measured 90 and 167 at room temperature, and 115 and 251 at 4 K (Samara and Peercy). So it probably turns polar too readily with strain or dopants. In PBEsol even the stress-free crystal distorts, by its vibration at (½, ½, ¼), which the real one doesn't."]}, {"quantity": "the permittivity between fields of ±1 MV/cm normal to the film", "methods_and_checks": ["DFT in VASP at 0 K, in small ordered cells, from structures that the learned potential PET-MAD proposed. Each functional has its own relaxations. Of the checks against measurements that bear on such cells, r²SCAN+rVV10 passed none and missed 1, as the members' records say. A doped cell is one arrangement in one shape of cell, either of which can decide the sign of a change."], "agreement": {"margin": 2.0, "all methods": {"on_each_pair's_order": {"agree": 9, "disagree": 0, "too_close_to_tell": 1}}}}, {"quantity": "the gap, in eV", "methods_and_checks": ["DFT in VASP at 0 K, in small ordered cells, from structures that the learned potential PET-MAD proposed. Each functional has its own relaxations, but for the hybrids and any G₀W₀, which are on the r²SCAN+rVV10 structures. Of the checks against measurements that bear on such cells, HSE06 passed 1 and missed none, as the members' records say. A doped cell is one arrangement in one shape of cell, either of which can decide the sign of a change."], "agreement": {"margin": 0.02, "all methods": {"on_each_pair's_order": {"agree": 10, "disagree": 0}}}}]}